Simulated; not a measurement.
{"formula": "BiAlSe", "space_group": "P2_1/m", "property": "relaxed structure and formation energy", "method": {"name": "r²SCAN+rVV10", "program": "dft", "known_error": "On layered crystals in our tests, it missed measured formation enthalpies by 0.08 eV per atom and volumes by 1.9% on average. Its competing phases and elements may have used one too. Put on one zero, their energies agreed within 0.13 meV per atom in nine of ten, but about one magnetic run in fifty ended in another state."}, "notes": ["A learned potential took the relaxation's first steps, and DFT finished it. No distortion of lower symmetry was looked for, except any that an order of spins or orbitals brings, so the crystal may be unstable against one.", "The values with spin–orbit coupling rest on a further run, with no atom moved. All the others leave it out. In our tests on four compounds of Pb, formation energies lay 0.12 eV per atom below measured enthalpies on average without the coupling, and 0.03 below with it.", "The hull is built from a list of measured and predicted phases of these elements, in the same method. Most of those were relaxed by a learned potential and then loosely by DFT, which in a few left the potential's cell as it was.", "Without spin–orbit coupling, which lowers free atoms of Tl, Pb, Bi and Po, the cohesive energy is too high.", "The formation energy is relative to rhombohedral Bi, fcc Al and trigonal Se.", "Our list of phases has no other structure of this formula, so none was compared.", "Its two gaps alone don't show whether spin–orbit coupling has inverted the bands.", "Without spin–orbit coupling, the gap in r²SCAN+rVV10 of a compound of Pb, Bi or Po can be far wider than the real one, as it is in PbTe and Bi₂Te₃.", "With spin–orbit coupling a gap in r²SCAN+rVV10 is usually too narrow, unless the bands are inverted, so it needn't be nearer the real one than the gap without."], "caution": "Some of these results are doubtful; see the notes after them.", "values": {"formation_energy_eV_per_atom": -0.502, "energy_above_hull_meV_per_atom": 52, "cohesive_energy_eV_per_atom": 3.5, "band_gap_eV": 0.69, "gap_is_direct": false, "least_direct_gap_eV": 0.95, "density_g_per_cm3": 5.83, "volume_Å3_per_atom": 29.89, "magnetic_order": "none", "formation_energy_with_spin_orbit_eV_per_atom": -0.478, "band_gap_with_spin_orbit_eV": 0.27, "least_direct_gap_with_spin_orbit_eV": 0.46, "dimensions_of_bonding": 2, "is_polar": false, "nearest_neighbours_Å": {"Al–Se": 2.45, "Bi–Al": 2.72}, "neighbours": {"Bi": "1 Al at 2.72 Å and 2 Bi at 3.00 Å", "Al": "3 Se (1 at 2.45 and 2 at 2.48 Å) and 1 Bi at 2.72 Å [AlSe₃Bi tetrahedron, angles 98 to 119°]", "Se": "3 Al (1 at 2.45 and 2 at 2.48 Å) [distorted SeAl₃ trigonal pyramid]"}, "shortest_distances_of_other_pairs_Å": {"Al–Al": 3.25}, "lowest_mixture_of_other_formulas": [{"formula": "Al2Se3", "space_group": "Pnma", "share_of_atoms": 0.556, "formation_energy_eV_per_atom": -0.996, "structure_is_by_analogy": true}, {"formula": "Bi", "share_of_atoms": 0.333}, {"formula": "Al", "share_of_atoms": 0.111}], "energy_above_that_mixture_meV_per_atom": 52}, "structure": {"cell": {"a": 6.231, "b": 3.983, "c": 7.489, "beta": 105.24}, "sites": [["Bi", "2e", 0.1863, 0.25, 0.0418], ["Al", "2e", 0.121, 0.25, 0.6678], ["Se", "2e", 0.7404, 0.25, 0.4661]], "relaxed_in": "r²SCAN+rVV10", "before_relaxation": {"source": "a calculated one from the Alexandria database", "space_group": "P2_1/m", "cell": {"a": 6.579, "b": 3.798, "c": 7.837, "beta": 105.53}, "sites": [["Bi", "2e", 0.1954, 0.25, 0.0294], ["Al", "2e", 0.1152, 0.25, 0.6642], ["Se", "2e", 0.7461, 0.25, 0.4737]]}}, "notes_on_the_results": {"notes": ["With a gap as narrow as this crystal's, r²SCAN+rVV10 can put the wrong valley lowest, as it does in Ge.", "Through its 3 Se, Al shares edges with 2 Al, and corners with 2 Al (Al–Se–Al 107°). That count leaves out Bi.", "The strongest bonds, judged by their lengths, form layers, and the shortest contact between those is Se–Se at 3.74 Å.", "The Al₂Se₃ in the mixture lies 5 meV per atom below a measured form, which is in space group Cc (COD 2310488).", "No moments survive from a start with parallel spins.", "The band gap is indirect, from the zone-boundary point k = (0.5, 0, 0) to a point near k = (0.01, 0.37, 0.48). The least direct gap lies at the zone-boundary point k = (0.5, 0, 0). Here k is in the reciprocal axes of the conventional cell."]}, "run_times": {"relaxation_and_ground_state": ["The learned potential PET-MAD, first guess at the structure, which DFT may not use (6 atoms): 11 s on 4 vCPUs (Intel Xeon).", "r²SCAN+rVV10 single point, 2 runs (6 atoms): 10 s (72 k-points) and 17 s (50 k-points, spin-polarised) on 4 vCPUs (AMD EPYC).", "r²SCAN+rVV10 relaxation, 2 runs (6 atoms): 10 s (210 k-points, 4 steps) and 13 s (100 k-points, 11 steps) on 16 vCPUs (AMD EPYC).", "r²SCAN+rVV10 single point with band energies (6 atoms, 120 k-points, bands at 212 k-points): 9 s on 16 vCPUs (AMD EPYC).", "r²SCAN+rVV10 single point with band energies, 2 runs (6 atoms, 120 k-points): 11 s (bands at 17 k-points) and 12 s (bands at 66 k-points) on 4 vCPUs (AMD EPYC).", "r²SCAN+rVV10+SOC single point with band energies, 2 runs (6 atoms, 72 k-points): 8 s (bands at 13 k-points) and 11 s (with a search for the band edges over many further k-points) on 16 vCPUs (AMD EPYC).", "Together these used 18 vCPU-minutes."]}}